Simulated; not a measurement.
{"formula": "LaHBrF", "space_group": "R-3m", "property": "Bader charges", "method": {"name": "r²SCAN+rVV10, with Bader's analysis of the density", "program": "our DFT code", "known_error": "In our tests on over 100 crystals, our DFT code's and VASP's mean charges of an element differed by 0.01 e in the median, and by about 0.3 e at most, in perchlorates, where our DFT code's match a calculation with all the electrons."}, "notes": ["A Bader charge is not an oxidation state: in a salt it's usually smaller, and in an alloy it also counts how the atoms share the space.", "Our own script averages the atoms' charges, and gives any maximum of the density on a bond between two like atoms of a non-metal or metalloid to those atoms.", "The remaining notes are on the crystal's structure and ground state.", "The gap of a halide in r²SCAN+rVV10 is typically 25 to 35% too narrow, by our tests."], "structure": {"cell": {"a": 4.049, "c": 32.221}, "sites": [["La", "6c", 0, 0, 0.1106], ["H", "6c", 0, 0, 0.4457], ["Br", "6c", 0, 0, 0.2852], ["F", "6c", 0, 0, 0.1874]], "relaxed_in": "r²SCAN+rVV10", "starting_structure": "a calculated one, made by putting other elements into a structure from the Materials Project or the Crystallography Open Database and relaxing it with the learned potential PET-OMat"}, "values": {"mean_charges_e": {"La": 2.09, "H": -0.61, "Br": -0.66, "F": -0.82}, "mean_basin_volumes_Å3": {"La": 18.8, "H": 8.9, "Br": 36.1, "F": 12.3}}, "ground_state": {"method": "r²SCAN+rVV10", "program": "our DFT code", "energy_above_hull_meV_per_atom": 19, "magnetic_order": "none"}, "run_times": {"this_property": ["Our DFT code, r²SCAN+rVV10 single point with Bader charges (8 atoms, 338 k-points): 19 s on 4 vCPUs (Intel Xeon)."]}}